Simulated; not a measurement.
{"formula": "Ba4Sr5Ca3", "space_group": "P-1", "property": "magnetic ground state among collinear orders", "method": {"name": "r²SCAN", "program": "dft", "known_error": "On metals with no moment on V to Ni or in an f shell in our tests, it told rightly whether a magnet has a net moment or is an antiferromagnet in 4 of 7, gave moments to 7 of 18 that have no magnetic order, and made weak magnets' moments several times too large. Its competing phases and elements may have used any of our builds. Put on one zero, their energies agreed within 0.13 meV per atom in nine of ten, but about one magnetic run in fifty ended in another state."}, "notes": ["The moments are spins alone, and a site's is that within a sphere whose radius is about 0.4 of its atom's shortest bond.", "A label such as Ba1 counts that element's sites, in the structure's order."], "caution": "Some of these results are doubtful; see the notes after them.", "values": {"magnetic_order": "ferromagnetic", "kind_of_order_is_decided_in_this_method": true, "net_moment_μB_per_formula_unit": 0.28, "magnetisation_T": 0.005, "site_moments_μB": {"Ba1": [-0.03, -0.08], "Ba2": [-0.01, -0.06], "Sr2": [-0.03, -0.06], "Sr3": 0.02, "Ca2": [-0.06, -0.1]}, "spin_polarisation_at_fermi_level_percent": -9, "list_of_orders": [{"order": "parallel spins", "energy_meV_per_magnetic_atom": -12.5}, {"order": "weak moments", "energy_meV_per_magnetic_atom": 0}, {"order": "spins opposed in all of the Ba1–Ba2 pairs at 4.34 Å, none of the Ba2–Ba2 pairs at 4.34 Å and all at 7.39 Å", "energy_meV_per_magnetic_atom": 63}]}, "structure": {"cell": {"a": 7.456, "b": 8.641, "c": 10.736, "alpha": 78.73, "beta": 83.62, "gamma": 89.7}, "sites": [["Ba", "2i", 0.1068, 0.6708, 0.3294], ["Ba", "2i", 0.3867, 0.5916, 0.6653], ["Sr", "1a", 0, 0, 0], ["Sr", "2i", -0.1156, 0.8399, 0.6667], ["Sr", "2i", 0.4953, 0.248, -0.0007], ["Ca", "1c", 0, 0.5, 0], ["Ca", "2i", 0.6106, 0.9199, 0.3357]], "relaxed_in": "r²SCAN", "starting_structure": "a calculated one from the Alexandria database"}, "ground_state": {"method": "r²SCAN", "program": "dft", "energy_above_hull_meV_per_atom": 0}, "notes_on_the_results": {"notes": ["By their coarse meshes of k-points, the list's energies can be several meV off.", "The polarisation is averaged over about 0.1 eV, and is negative since it favours the minority spin.", "The crystal's relaxation moved far from the starting structure.", "DFT often gives a metal weak moments that the real one lacks, so this one's may not be real.", "This is the lowest state found from seven collinear starts. The list's distances and energies, per magnetic atom, are from rougher runs with fewer k-points, on the structure relaxed from parallel spins. With the two compared states relaxed and with the full k-points, the best other state (spins opposed in none of the Ba2–Ba2 pairs at 4.34 Å and all at 7.39 Å) lies 71 meV per magnetic atom higher. The list leaves out further states, from +73 up. The atoms that count as magnetic here are half of the Ba, 1/5 of the Sr and 2/3 of the Ca.", "In its magnetic order, a distortion shifts atoms by up to 0.03 Å, which is averaged out in the structure that is given.", "The minority spin has a gap of 0.08 eV, with the Fermi level within 0.05 eV of its lower edge."]}}